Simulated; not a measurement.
{"formula": "Ca3WO6", "space_group": "R-3", "property": "point defect", "of": {"defect": "W vacancy", "site": ["W", "3a", 0, 0, 0]}, "method": {"name": "r²SCAN supercell at one k-point, searched from several starting structures in PBEsol, relaxed in VASP, given its energies by single points in our DFT code, corrected for its size, and set against HSE06's band edges", "program": "VASP 6.6.1 for the supercells' structures, with our DFT code for their energies, our DFT code for the band edges and the permittivity, and pydefect 0.10.1 for the correction", "known_error": "This sort of defect wasn't checked systematically, but donors' levels deeper than 0.1 eV were 0.4 eV from measured ones on average, and anion vacancies' 0.6 eV; formation energies were 0.5 eV off for Schottky and Frenkel pairs, nearly all in halides, and a like calculation of neutral oxygen vacancies was 0.8 eV off. All those tests but the oxygen vacancies' had VASP's energies for the supercells, and not our DFT code's. The cells weren't relaxed again in our DFT code, which would usually change the energies only slightly."}, "notes": ["At a charge of −4 or above, the vacancy's holes can bond the anions around it in many ways. So further starting structures brought those anions together, or moved one towards the empty site. The most promising new structures, if any, were also relaxed in r²SCAN, and count where it finds them clearly lower. A still lower one isn't ruled out.", "The remaining notes are on the crystal's structure and ground state.", "In a wide-gap oxide of Ti, V, Nb, Ta, Mo or W, the gap in r²SCAN is typically 0 to 15% below the measured edge of absorption, by our tests."], "caution": "Some of these results are doubtful; see the notes after them.", "structure": {"cell": {"a": 9.358, "c": 10.968}, "sites": [["Ca", "18f", 0.0415, 0.2697, 0.2057], ["W", "3a", 0, 0, 0], ["W", "3b", 0, 0, 0.5], ["O", "18f", 0.0261, 0.1773, 0.896], ["O", "18f", 0.0275, 0.1852, 0.4039]], "relaxed_in": "r²SCAN", "starting_structure": "a calculated one from the Alexandria database"}, "values": {"host_band_gap_eV": 4.88, "stable_charges": null, "transition_levels": [{"charges": "+3/+2", "above_valence_band_eV": 0.85, "below_conduction_band_eV": 4.03}, {"charges": "+2/+1", "above_valence_band_eV": 1.68, "below_conduction_band_eV": 3.2}, {"charges": "+1/0", "above_valence_band_eV": 1.91, "below_conduction_band_eV": 2.97}, {"charges": "0/-1", "above_valence_band_eV": 2.29, "below_conduction_band_eV": 2.59}, {"charges": "-1/-2", "above_valence_band_eV": 2.6, "below_conduction_band_eV": 2.28}, {"charges": "-2/-4", "above_valence_band_eV": null, "below_conduction_band_eV": null}], "formation_energy_with_fermi_level_at_valence_band_top_eV": {"+4": 3.95, "+3": 3.9, "+2": 4.75, "+1": 6.43, "0": 8.33, "-1": 10.62, "-2": 13.21, "-3": null, "-4": 19.34, "-6": null}, "formation_energy_with_fermi_level_in_mid_gap_eV": 8.18, "growth_for_these_energies": {"favours_the_defect": "most", "chemical_potentials_from_elements_at_0_K_eV": {"W": -8.06}, "in_equilibrium_with": ["O₂ gas at 1000 K and 1 bar", "solid CaO from the Materials Project"]}, "opposite_growth": {"chemical_potentials_from_elements_at_0_K_eV": {"W": 0.0}, "in_equilibrium_with": ["elemental W"], "adds_to_formation_energy_eV": 8.06}, "unpaired_electrons": {"+3": 1, "+2": 0, "+1": 1, "0": 0, "-1": 1, "-2": 0, "-4": 0}}, "ground_state": {"method": "r²SCAN", "program": "our DFT code", "energy_above_hull_meV_per_atom": 0, "magnetic_order": "none"}, "notes_on_the_results": {"notes": ["Charges from +4 to −6 were calculated, in a supercell of 80 atoms whose images lie 11.0 Å apart. There, at one mean-value k-point, away from Γ, VASP relaxed 83 defect structures with PBEsol, and then, with r²SCAN, the best at each charge that the defect held. A relaxation stops, often at its first step in the second functional, once it is predicted to gain under 4 meV more in the first or 8 meV in the second, and that gain is counted. One that runs out of steps may have up to 50 meV left. The size correction (after Kumagai and Oba) uses a static permittivity of 12.3 to 14.2 by axis. Of two sites it is on the one that is lowest at a charge of −6, by 0.34 eV in PBEsol. Its other charges were started only there, and on another site its levels may differ.", "Aligned by the mean electrostatic potential, HSE06's valence-band top lies 0.71 eV below r²SCAN's, and its conduction-band bottom 0.45 eV above r²SCAN's, whose gap is 3.71 eV with the supercell's settings. These values leave out spin–orbit coupling, which narrows the ground state's gap by 0.07 eV. Unless it is said below, a deep level stays put while those edges move, so its depth changes by that edge's shift.", "The formation energies and levels are from single points in our DFT code with r²SCAN, at the same k-point, on the structures that VASP relaxed: the perfect cell's and the defect's at charges of +4, +3, +2, +1, 0, −1, −2, −3, −4, −5 and −6, and also as the trapped hole distorts it. The elements' energies are our DFT code's too, as the chemical potentials are. The structures, the spins, the orbitals that decide which states count and the relaxation that follows a capture are VASP's. So are r²SCAN's own gap and band edges above, and the energy by which the perfect crystal traps a carrier, which therefore compares only roughly with the energies here.", "At a charge of −4, one Ca atom nearby moves 3.0 Å, into the empty site, and then has 6 O at 2.13 to 2.57 Å, and two O have formed a bond of 1.50 Å. At a charge of −2, one O atom nearby moves 1.4 Å, and then has 2 O at 1.46 Å. At a charge of −1, with one unpaired electron and 75% of the atoms' spin on two O, one O atom nearby moves 1.6 Å, and then has 1 O at 1.41 Å, while one other O atom moves 1.1 Å, and 4 atoms have between them formed 2 O–O bonds of 1.41 to 1.48 Å. At a charge of 0, one O atom nearby moves 1.4 Å, and then has 2 O at 1.46 Å, while one other O atom moves 1.2 Å, and 5 atoms have between them formed 3 O–O bonds of 1.45 to 1.50 Å. At a charge of +1, with one unpaired electron and 79% of the atoms' spin on three O, one O atom nearby moves 1.4 Å, and then has 2 O at 1.44 Å, while one other O atom moves 1.3 Å, and 5 atoms have between them formed 3 O–O bonds of 1.42 to 1.45 Å.", "At a charge of +4 it or the atoms near it can rearrange, but the best such structure that was found misses being stable by 0.05 eV where it comes nearest: one O atom nearby moves 1.6 Å, and then has 2 O at 1.37 Å, while one other O atom moves 1.5 Å, and 6 atoms have between them formed 4 O–O bonds of 1.36 to 1.39 Å.", "At a charge of 0 the defect can capture an electron from the conduction-band bottom, which frees 2.59 eV. Its luminescence isn't settled, since with the atoms held the charge of −1 didn't stay on the defect, so these numbers are only for information. The atoms then move, by 7.0 amu^½ Å in mass-weighted distance, and give 2.42 eV to phonons, so the emission peaks at 0.17 eV. Of that relaxation, 0.16 eV is the correction for the cell's size, mostly for the ions' polarisation beyond it. The motion and its forces are only those within the cell. By the forces that set off that motion, the phonons' mean energy is 15 meV, and so the Huang–Rhys factor is 157. That makes the band 0.46 eV wide at half its height in the cold, and 0.85 eV at 300 K. The two states' parabolas cross 0.00 eV up, which is the classical barrier to capture without light. Any error in HSE06's gap passes into these energies.", "With the Fermi level at the conduction-band bottom, Ca on W's site and a distant vacancy of Ca together may cost less, so there this vacancy may turn into such a pair.", "O₂ is taken as no richer than at 1000 K and 1 bar, and all else is at 0 K. With the Fermi level near enough to the conduction-band bottom its energy is below zero, so it would form until it had pushed the Fermi level back.", "The size correction reaches 7.4 eV, so the energy at a charge of +4, −3, −4 and −6 is less sure. By this method, the last hole at a charge of +3 is bound hardly more deeply, if at all, than one that traps itself in the perfect crystal, which gains 0.87 eV with its self-interaction avoided. So it may belong or pass to the host, and that charge may not be stable. The charge +1 is stable by only 0.11 eV, which is within this method's error, so it may not be stable at all. Its structure at a charge of +3 and +2 isn't described here, and may differ by bonds that are broken or made. At a charge of −4 it has in effect become Ca on W's site beside a vacancy of Ca. No barrier to that change was calculated, so a plain vacancy may persist, with other levels. Only the nearest neighbours are listed, so longer bonds may be left out. In such a compound of W, HSE06's gap may be too wide as well as too narrow, and the levels' depths err with it. The edges' error also passes into the formation energies of charged states, and of those with a shallow or localised carrier.", "Separate calculations, on this crystal or similar ones, suggest that, at a charge of −5 or −6, the vacancy may have a lower structure than this search found, in which an atom of another element has left its own site for the empty one. So the values that this is estimated to change most aren't given, and others may be off by some tenths of an eV. The other values and notes are for the structures that were found, which may persist behind a barrier that wasn't calculated.", "At some charges this defect may be lower with a carrier that traps itself beside it, since such a trap wasn't sought at every charge. So the values that this is likeliest to change aren't given, and the others are for the structures that were found."]}, "run_times": {"this_property": ["Our DFT code, r²SCAN single point (20 atoms, 54 k-points): 12 s on 4 vCPUs (AMD EPYC).", "Our DFT code, HSE06 single point with band energies (20 atoms, 3×3×3 k-mesh, bands at 2 k-points): 48 s on 16 vCPUs (AMD EPYC).", "Our DFT code, r²SCAN single point with band energies (20 atoms, 81 k-points, bands at 4 k-points): 12 s on 4 vCPUs (AMD EPYC).", "Our DFT code, r²SCAN DFPT Γ-point phonons, permittivity and Born charges with their ground state (20 atoms, 54 k-points, further k-points of its own for the field's response): 42 s on 16 vCPUs (AMD EPYC).", "pydefect, finite-size charge corrections, 99 runs: 1 to 5 s each on 4 vCPUs, summing to 3.6 min.", "Our DFT code, r²SCAN single point, 13 runs (1 k-point): from 23 s (79 atoms, charged cell) to 7.1 min (79 atoms, spin-polarised, charged cell) on 4 vCPUs (Intel Xeon), summing to 27 min.", "Our DFT code, r²SCAN single point with band energies (20 atoms, 81 k-points, bands at 14 k-points): 21 s on 4 vCPUs (Intel Xeon).", "Its runs, timed or not, include those on the perfect crystal, and any on an element, but not those behind its hull of competing phases."]}}